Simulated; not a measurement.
{"formula": "BaWO4", "space_group": "P2_1/c", "property": "Seebeck coefficient against doping and temperature", "of": {"carriers": "holes"}, "method": {"name": "Boltzmann equation at a constant relaxation time, on HSE06's bands with spin–orbit coupling, as our own script fitted them to its levels and r²SCAN's", "program": "The DFT code and BoltzTraP2 26.3.1", "known_error": "In our only tests with gaps over 1 eV in r²SCAN, on three oxides and TiCoSb, whose gaps reach 2.2 eV, it fell short of all 14 measured coefficients, typically by a third. Our checks add no k-points between the lines that a note describes, so a value can occasionally be off by several times what they show, above all where many bands cross near an edge, as in a supercell."}, "notes": ["Each mass is that of one parabolic band with as many holes and the same conductivity or Seebeck coefficient.", "The values without an axis are for grains of all orientations side by side. In so low a symmetry the axes are the conductivity's principal ones, which are found anew at each doping and temperature.", "While one sign of carrier conducts, the coefficient depends on how the relaxation time changes with energy, and not on its length. The second set of values has scattering in proportion to the density of states, which in doped crystals missed measurements by more, nearly always falling short, and sometimes had the wrong sign.", "Doping only moves the Fermi level in the static crystal's bands, which is crude at 10²¹ per cm³. Phonon drag and polarons are left out, and whether the crystal can be so doped or so heated isn't calculated.", "The remaining notes are on the crystal's structure and ground state.", "A real form can lie above another if it is made at high pressure or temperature. DFT can also misrank two forms, as r²SCAN puts rutile above anatase, and hcp Co above bcc.", "In a wide-gap oxide of Ti, V, Nb, Ta, Mo or W, the gap in r²SCAN is typically 0 to 15% below the measured edge of absorption, by our tests."], "caution": "Some of these results are doubtful; see the notes after them.", "values": {"net_doping_per_cm3": [1e+18, 1e+19, 1e+20, 1e+21], "seebeck_coefficient_microvolt_per_K": {"300 K": [660, 462, 268, 106], "600 K": [765, 567, 369, 180], "900 K": [817, 618, 420, 225]}, "seebeck_coefficient_with_scattering_by_density_of_states_microvolt_per_K": {"300 K": [590, 392, 196, 16], "600 K": [695, 497, 299, 106], "900 K": [754, 556, 358, 162]}, "seebeck_coefficient_by_axis_microvolt_per_K": {"best conducting": {"300 K": [656, 458, 264, 103], "600 K": [762, 564, 366, 177], "900 K": [814, 615, 417, 222]}, "second": {"300 K": [665, 467, 273, 108], "600 K": [766, 568, 370, 180], "900 K": [818, 620, 422, 227]}, "third": {"300 K": [null, null, null, null], "600 K": [null, null, null, null], "900 K": [null, null, null, null]}}, "conductivity_over_relaxation_time_1e18_per_ohm_m_s": {"300 K": [0.0048, 0.048, 0.45, 2.8], "600 K": [0.002, 0.02, 0.19, 1.6], "900 K": [0.0012, 0.012, 0.12, 1.0]}, "conductivity_over_relaxation_time_by_axis_1e18_per_ohm_m_s": {"best conducting": {"300 K": [0.0068, 0.068, 0.63, 3.9], "600 K": [0.0027, 0.027, 0.27, 2.2], "900 K": [0.0016, 0.016, 0.16, 1.4]}, "second": {"300 K": [0.0052, 0.052, 0.49, 3.2], "600 K": [0.0022, 0.022, 0.21, 1.8], "900 K": [0.0013, 0.013, 0.13, 1.2]}, "third": {"300 K": [null, null, null, null], "600 K": [null, null, null, null], "900 K": [null, null, null, null]}}, "fermi_level_below_the_valence_band_top_eV": {"300 K": [-0.14, -0.08, -0.02, 0.05], "600 K": [-0.37, -0.25, -0.13, 0.0], "900 K": [-0.61, -0.43, -0.25, -0.07]}, "conductivity_mass_in_electron_masses": {"300 K": [5.9, 5.9, 6.3, 9.9], "600 K": [14, 14, 15, 18], "900 K": [24, 24, 24, 27]}, "seebeck_mass_in_electron_masses": {"300 K": [3.6, 3.6, 3.7, 3.9], "600 K": [4.1, 4.1, 4.1, 4.0], "900 K": [4.1, 4.1, 4.1, 4.0]}, "highest_power_factor_over_relaxation_time_1e10_W_per_m_K2_s": {"300 K": 4.0, "600 K": 5.1, "900 K": 5.3}, "doping_at_that_power_factor_per_cm3": {"300 K": 3e+20, "600 K": 9e+20, "900 K": 1e+21}, "seebeck_coefficient_at_that_power_factor_microvolt_per_K": {"300 K": 175, "600 K": 192, "900 K": 225}, "gap_of_these_bands_eV": 5.11}, "structure": {"cell": {"a": 7.513, "b": 7.168, "c": 14.758, "beta": 116.23}, "sites": [["Ba", "4e", -0.0002, 0.1539, 0.1574], ["Ba", "4e", 0.4969, 0.5633, 0.8536], ["W", "4e", 0.0112, 0.1563, 0.4186], ["W", "4e", 0.4269, 0.5546, 0.5838], ["O", "4e", 0.1237, 0.0736, 0.5746], ["O", "4e", 0.1437, 0.7515, 0.7056], ["O", "4e", 0.1606, 0.1358, 0.974], ["O", "4e", 0.1779, 0.0232, 0.3875], ["O", "4e", 0.2235, 0.7264, 0.5465], ["O", "4e", 0.3797, 0.0856, 0.1718], ["O", "4e", 0.374, 0.1885, 0.83], ["O", "4e", 0.4223, 0.635, 0.4464]], "relaxed_in": "r²SCAN", "starting_structure": "a calculated one from the Materials Project"}, "ground_state": {"method": "r²SCAN", "program": "dft", "energy_above_hull_meV_per_atom": 35, "magnetic_order": "none"}, "notes_on_the_results": {"notes": ["The holes are so heavy that they may hop rather than move in bands, which the calculation assumes.", "The bands are r²SCAN's, corrected by a fit to HSE06's own levels at 31 k-points. Near the edges the fit misses a point that is left out of it by about 2 meV, on average.", "The bands have a gap of 5.11 eV, against a gap of 4.06 eV in r²SCAN with spin–orbit coupling.", "The sums count the calculated bands' states within 1.2 eV of the band edges, with BoltzTraP2's limit on the Fermi function's argument (fd._FD_XMAX) set to 60. For the second set, our script finds the mean squared velocity at each energy in bins of 0.005 meV, on up to eight randomly shifted k-meshes.", "BoltzTraP2 interpolated the bands from 271 k-points that symmetry leaves distinct, and misses further points near the edges by about 2 meV. The crystal's lattice planes lie up to 13.2 Å apart, so each k-point near a band edge was put on a line of 16 across the zone, at right angles to those planes. As a check, the sums were repeated with lines of half as many, and with a Fourier series that is smoother from one line to the next, each time with other random shifts. That changes the given tables of Seebeck coefficients and conductivities by 4% or less, with a coefficient's size taken as at least 86 μV/K and at most 500. Any that it changes by over 5%, or doesn't give, is null, as is an axis's coefficient wherever its conductivity is. So is any mass or power factor that rests on one, or itself changes by over 10%, or whose best doping isn't settled.", "The highest power factor is sought among the dopings of 10¹⁷ to 10²¹ per cm³ that give the coefficient the carriers' own sign, and leave the Fermi level within 0.5 eV of the gap. At 900 K it is still rising at one of those limits.", "The remaining notes are on the crystal's structure and ground state.", "The crystal lies 35 meV per atom above another structure of this formula, one from the Materials Project in space group I4_1/a."]}, "run_times": {"this_property": ["r²SCAN+SOC single point with band energies, 5 runs (48 atoms, 18 k-points): from 43 s (bands at 5 k-points) to 2.0 min (bands at 23 k-points) on 16 vCPUs, summing to 6.5 min.", "Gaussian-process model of a hybrid's correction to the bands, 3 runs: 1 to 2 s each on 4 vCPUs (AMD EPYC), summing to 4 s.", "HSE06+SOC single point with band energies, 5 runs (48 atoms, 8 k-points, light settings): from 9.6 min to 23 min (both of those: bands at 6 k-points) on 8 vCPUs, summing to 92 min.", "r²SCAN+SOC single point with band energies, 6 runs (48 atoms, 18 k-points, bands at 40 k-points): 2.1 to 14 min each on 16 vCPUs (Intel Xeon), summing to 37 min.", "BoltzTraP2, band interpolation and Boltzmann transport, 3 runs (48 atoms, 50 bands): from 21 s (139 irreducible k-points) to 33 s (271 irreducible k-points) on 4 vCPUs (AMD EPYC), summing to 84 s.", "Together these used 24 vCPU-hours."]}}